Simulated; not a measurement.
{"formula": "Ag2GeSiS4", "space_group": "Pmn2_1", "property": "electronic permittivity and Born charges", "method": {"name": "HSE06 perturbation theory, with the ions held, on the structure from r²SCAN", "program": "dft", "known_error": "In our tests of HSE06 on 19 crystals without moments, the electronic permittivity was typically 2% from the measured one, and at worst 35% too low."}, "notes": ["The indices and the reflectance, at normal incidence, hold well below the gap and above the vibrations, and the polarisability is by Clausius and Mossotti's relation. A single permittivity is a mean over directions, and the single index and the reflectance follow from the mean electronic permittivity. The principal indices are listed lowest first, and the birefringence is their spread.", "Tensors have x along a and y in the plane of a and b, and a Born tensor is that of the atom at its site's listed position, with a row for each direction of the field. An element's sites are numbered in the structure's order.", "The structure's stability wasn't tested in HSE06.", "The remaining notes are on the crystal's structure and ground state.", "r²SCAN puts Cu's and Ag's filled d levels too high, so such a compound's gap is typically 0.6 to 1.1 eV too narrow, and can close."], "caution": "Some of these results are doubtful; see the notes after them.", "structure": {"cell": {"a": 8.786, "b": 6.511, "c": 6.09}, "sites": [["Ag", "4b", 0.2518, 0.1948, 0], ["Ge", "2a", 0, 0.2856, 0.4673], ["Si", "2a", 0, 0.6555, 0.9978], ["S", "2a", 0, 0.3481, 0.8667], ["S", "2a", 0, 0.6392, 0.3556], ["S", "4b", 0.2039, 0.8063, 0.9109]], "relaxed_in": "r²SCAN", "starting_structure": "a calculated one from the Alexandria database"}, "values": {"electronic_permittivity": 6.72, "refractive_index": 2.59, "principal_refractive_indices": [2.369, 2.529, 2.856], "birefringence": 0.487, "reflectance_below_the_gap": 0.197, "electronic_polarisability_Å3_per_formula_unit": 27.3, "electronic_permittivity_tensor": [[8.16, 0, 0], [0, 5.61, 0], [0, 0, 6.4]], "born_charges_e": [{"site": "Ag", "mean": 1.07, "tensor": [[0.97, 0.12, 0.13], [0.11, 1.17, -0.05], [0.15, -0.02, 1.07]]}, {"site": "Ge", "mean": 3.13, "tensor": [[4.77, 0, 0], [0, 1.91, -0.04], [0, -0.41, 2.72]]}, {"site": "Si", "mean": 3.15, "tensor": [[3.97, 0, 0], [0, 2.41, -0.29], [0, 0.48, 3.06]]}, {"site": "S1", "mean": -1.86, "tensor": [[-1.09, 0, 0], [0, -1.85, -0.63], [0, -1.08, -2.64]]}, {"site": "S2", "mean": -1.81, "tensor": [[-0.96, 0, 0], [0, -1.97, 0.58], [0, 0.63, -2.48]]}, {"site": "S3", "mean": -2.38, "tensor": [[-4.31, -0.64, 0.32], [-0.53, -1.42, 0.19], [0.26, 0.01, -1.4]]}]}, "ground_state": {"method": "r²SCAN", "program": "dft", "energy_above_hull_meV_per_atom": 40, "magnetic_order": "none"}, "notes_on_the_results": {"notes": ["Those differ slightly, which adds to the error of any difference between the runs, and can by itself fail a check.", "The field's first k-mesh was too coarse, so HSE06's response is from a finer one."]}, "run_times": {"this_property": ["HSE06 single point (16 atoms, 18 k-points): 16 s on 16 vCPUs (AMD EPYC).", "HSE06 DFPT permittivity and Born charges with their ground state (16 atoms, 18 k-points): 9.2 min on 32 vCPUs (AMD EPYC).", "r²SCAN DFPT permittivity and Born charges with their ground state (16 atoms, 18 k-points): 42 s on 16 vCPUs (AMD EPYC).", "r²SCAN DFPT permittivity and Born charges with their ground state (16 atoms, 54 k-points, 567-point k-mesh for the density and further k-points of its own for the field's response): 2.6 min on 16 vCPUs (AMD EPYC).", "HSE06 DFPT permittivity and Born charges with their ground state (16 atoms, 64 k-points, further k-points of its own for the field's response): 17 min on 32 vCPUs (Intel Xeon).", "Together these used 15 vCPU-hours."]}}